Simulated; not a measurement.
{"formula": "AsPS3", "space_group": "Ima2", "property": "dielectric response", "method": {"name": "r²SCAN perturbation theory for the field, and r²SCAN+rVV10 finite displacements for the vibrations, at 0 K", "program": "dft", "known_error": "In our tests against measurements, in r²SCAN, electronic permittivities of main-group and closed-shell compounds were typically 4% too high (65 crystals), and static ones under 20 were 4% off (85, mostly measured at room temperature)."}, "notes": ["The indices and the reflectance, at normal incidence, hold well below the gap and above the vibrations, and the polarisability is by Clausius and Mossotti's relation. A single permittivity is a mean over directions, and the single index and the reflectance follow from the mean electronic permittivity. The principal indices are listed lowest first, and the birefringence is their spread.", "Tensors have x along a and y in the plane of a and b, and a Born tensor is that of the atom at its site's listed position, with a row for each direction of the field. An element's sites are numbered in the structure's order.", "The listed frequencies are harmonic, at Γ and transverse, with each degenerate set given once. Stability away from Γ wasn't calculated.", "The remaining notes are on the crystal's structure and ground state.", "The gap in r²SCAN+rVV10 is typically 20 to 30% too narrow, by our tests."], "caution": "Some of these results are doubtful; see the notes after them.", "values": {"static_permittivity": 6.79, "electronic_permittivity": 4.92, "ionic_permittivity": 1.88, "refractive_index": 2.22, "principal_refractive_indices": [2.005, 2.065, 2.543], "birefringence": 0.538, "reflectance_below_the_gap": 0.143, "electronic_polarisability_Å3_per_formula_unit": 18.4, "static_permittivity_tensor": [[10.7, 0, 0], [0, 5.46, 0], [0, 0, 4.18]], "electronic_permittivity_tensor": [[6.47, 0, 0], [0, 4.27, 0], [0, 0, 4.02]], "born_charges_e": [{"site": "As", "mean": 1.34, "tensor": [[2.54, 0, 0], [0, 1.05, 0.06], [0, -0.03, 0.41]]}, {"site": "P", "mean": 1.98, "tensor": [[2.97, 0, 0], [0, 1.17, 0.92], [0, 0.48, 1.8]]}, {"site": "S1", "mean": -1.24, "tensor": [[-1.14, 0, 0], [0, -1.22, -0.81], [0, -0.64, -1.35]]}, {"site": "S2", "mean": -1.04, "tensor": [[-2.18, 0.25, -0.09], [-0.05, -0.5, 0.19], [-0.17, 0.13, -0.43]]}], "infrared_active_frequencies_cm-1": [39, 74, 80, 107, 115, 129, 141, 174, 192, 205, 239, 303, 309, 334, 381, 388, 474, 483, 494, 662, 675], "permittivity_that_each_adds": [0.09, 0.8, 0.0, 0.17, 0.0, 0.02, 0.12, 0.0, 0.0, 0.07, 0.03, 0.0, 0.0, 0.27, 0.0, 0.0, 0.21, 0.0, 0.02, 0.02, 0.05], "other_optical_frequencies_cm-1": [74, 106, 176, 224, 341, 481], "highest_polar_longitudinal_frequency_cm-1": 688}, "structure": {"cell": {"a": 6.319, "b": 7.033, "c": 12.229}, "sites": [["As", "4b", 0.25, 0.1797, 0], ["P", "4b", 0.25, 0.6672, 0.4755], ["S", "4b", 0.25, 0.7817, 0.6202], ["S", "8c", -0.0005, 0.7413, 0.3709]], "relaxed_in": "r²SCAN+rVV10", "starting_structure": "a calculated one from the Alexandria database"}, "ground_state": {"method": "r²SCAN+rVV10", "program": "dft", "energy_above_hull_meV_per_atom": 103, "magnetic_order": "none"}, "notes_on_the_results": {"notes": ["Of the 1.88 that the ions add to the mean permittivity, 0.80 comes from the vibration at 74 cm⁻¹ (kinetic energy 85% S and 15% As), 0.27 from that at 334 cm⁻¹ (77% S and 21% As) and 0.21 from that at 474 cm⁻¹ (65% P and 33% S). The polar vibrations' mean frequency, weighted by what each adds and taken over inverse squares, is 102 cm⁻¹. That leaves out those under 74 cm⁻¹, which together add only 0.09.", "The lowest optical vibration's kinetic energy is 77% S and 19% As, and the highest one's 58% P and 42% S.", "In this method a strain lowers the structure's energy, so it is mechanically unstable, and these values are for it undistorted."]}, "run_times": {"this_property": ["r²SCAN+rVV10 finite-difference Γ-point phonons with their ground state (10 atoms, 72 k-points): 57 s on 16 vCPUs (AMD EPYC).", "r²SCAN DFPT permittivity and Born charges with their ground state (10 atoms, 72 k-points, further k-points of its own for the field's response): 27 s on 16 vCPUs (Intel Xeon).", "Together these used 22 vCPU-minutes."]}}